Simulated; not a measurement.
{"formula": "Co2Sc2O7", "space_group": "I4_1/a", "property": "magnetic ground state among collinear orders", "method": {"name": "r²SCAN+U (U = 2.3 eV on Co)", "program": "dft", "known_error": "On oxides and halides with a U in our tests, it told rightly whether a magnet has a net moment or is an antiferromagnet in 158 of 184, missed measured ordered moments by 0.3 μB on average, and gave an order to 10 of 11 that really have none. Its competing phases and elements may have used one too. Put on one zero, their energies agreed within 0.13 meV per atom in nine of ten, but about one magnetic run in fifty ended in another state."}, "notes": ["The moments are spins alone, and a site's is that within a sphere whose radius is about 0.4 of its atom's shortest bond.", "A label such as O3 counts that element's sites, in the structure's order.", "In our tests on oxides, the gap in r²SCAN with a U missed measured ones by 0.5 eV on average, and was about as often too wide as too narrow.", "With a U, an order of the d orbitals can distort a crystal far more than it really does."], "caution": "Some of these results are doubtful; see the notes after them.", "structure": {"origin_choice": 2, "cell": {"a": 6.701, "c": 9.494}, "sites": [["Co", "8c", 0, 0, 0], ["Sc", "8d", 0, 0, 0.5], ["O", "4b", 0, 0.25, 0.625], ["O", "8e", 0, 0.25, 0.3335], ["O", "16f", 0.2087, 0.0404, 0.1281]], "relaxed_in": "r²SCAN+U (U = 2.3 eV on Co)", "starting_structure": "a guess, made by putting other elements into another crystal's structure, and relaxing or resizing it with learned potentials"}, "values": {"magnetic_order": "antiferromagnetic", "kind_of_order_is_decided_in_this_method": true, "net_moment_μB_per_formula_unit": 0.0, "site_moments_μB": {"Co": [1.02, -1.02], "O3": [0.04, -0.04]}, "list_of_orders": [{"order": "the ground state's order (spins opposed in 2/3 of the Co–Co pairs at 3.35 Å, 2/3 at 5.81 Å and 3/4 at 7.49 Å)", "energy_meV_per_magnetic_atom": -10.7}, {"order": "spins opposed in 2/3 of the Co–Co pairs at 3.35 Å, 1/3 at 5.81 Å and 3/4 at 7.49 Å", "energy_meV_per_magnetic_atom": -10.3}, {"order": "spins opposed in 2/3 of the Co–Co pairs at 3.35 Å, 1/3 at 5.81 Å and 5/8 at 7.49 Å", "energy_meV_per_magnetic_atom": -10.2}, {"order": "spins opposed in 2/3 of the Co–Co pairs at 3.35 Å, 2/3 at 5.81 Å and half at 7.49 Å", "energy_meV_per_magnetic_atom": -10.0}, {"order": "parallel spins", "energy_meV_per_magnetic_atom": 0}]}, "ground_state": {"method": "r²SCAN+U", "program": "dft", "energy_above_hull_meV_per_atom": 67}, "notes_on_the_results": {"notes": ["By their coarse meshes of k-points, the list's energies can be several meV off.", "The crystal's structure is within 0.1 Å of space group Fd-3m.", "The crystal's relaxation began in space group Fd-3m with 22 atoms in the primitive cell, and didn't keep that symmetry.", "Spins are opposed in 2/3 of the Co–Co pairs at 3.35 Å. The spins form alternating (1 −1 0) layers, 2.4 Å apart. In the usual cubic axes of the undistorted crystal, they are (100) layers.", "This is the lowest state found from 14 collinear starts. The list's distances and energies, per Co, are from rougher runs with fewer k-points, on the structure relaxed from parallel spins. With the two compared states relaxed and with the full k-points, this state lies 10.8 meV per Co below parallel spins. The list leaves out further states, from −7.9 up.", "The electrons with a U may settle in several states, and this is the lowest that a search found in this cell. The orbitals with a U have less symmetry than the starting structure, and the atoms were free to follow. A run that starts from free atoms' orbitals, with high parallel spins, ends instead in a metal with moments of 2.4 μB. That lies 113 meV per atom above the lowest state that a search of the orbitals finds, with both on a starting guess that a learned potential had relaxed and DFT hadn't."]}}